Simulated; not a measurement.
{"formula": "K2Co2PtO6", "space_group": "C2/m", "property": "relaxed structure and formation energy", "method": {"name": "r²SCAN+U (U = 2.3 eV on Co)", "program": "dft", "known_error": "On oxides and halides with a U in our tests, it missed measured formation enthalpies by 0.03 eV per atom and volumes by 1% on average. Its competing phases and elements may have used any of our builds. Put on one zero, their energies agreed within 0.13 meV per atom in nine of ten, but about one magnetic run in fifty ended in another state."}, "notes": ["A learned potential took the relaxation's first steps, and DFT finished it. No distortion of lower symmetry was looked for, except any that an order of spins or orbitals brings, so the crystal may be unstable against one.", "The values with spin–orbit coupling rest on a further run, with no atom moved. All the others leave it out.", "The hull is built from a list of measured and predicted phases of these elements, in the same method. Most of those were relaxed by a learned potential and then loosely by DFT, which in a few left the potential's cell as it was.", "The energies of the metals with a U, and of O₂, F₂ and Cl₂, each have a shift that is fitted to measured formation enthalpies.", "A label such as O1 counts that element's sites, in the structure's order.", "The formation energy is relative to bcc K, Co's fitted energy, fcc Pt and O₂'s fitted energy.", "Our list of phases has no other structure of this formula, so none was compared.", "In a compound of low-spin Fe, Co or Ni without moments, the gap in r²SCAN+U can be too wide as well as too narrow."], "values": {"formation_energy_eV_per_atom": -1.322, "energy_above_hull_meV_per_atom": 0, "band_gap_eV": 2.58, "gap_is_direct": false, "least_direct_gap_eV": 2.72, "density_g_per_cm3": 5.9, "volume_Å3_per_atom": 12.46, "magnetic_order": "none", "formation_energy_with_spin_orbit_eV_per_atom": -1.329, "band_gap_with_spin_orbit_eV": 2.5, "least_direct_gap_with_spin_orbit_eV": 2.61, "dimensions_of_bonding": 3, "is_polar": false, "nearest_neighbours_Å": {"Co–O": 1.94, "Pt–O": 2.02, "K–O": 2.63}, "neighbours": {"K": "6 O (2 at 2.63, 2 at 2.67 and 2 at 2.68 Å)", "Co": "6 O (4 at 1.94 and 2 at 1.95 Å) [CoO₆ octahedron, angles 81 to 97°]", "Pt": "6 O (4 at 2.02 and 2 at 2.03 Å) [PtO₆ octahedron, angles 81 to 99°]", "O1": "2 Co at 1.94 Å, 1 Pt at 2.03 Å and 2 K at 2.68 Å", "O2": "2 Co at 1.94 and 1.95 Å, 1 Pt at 2.02 Å and 2 K at 2.63 and 2.67 Å"}, "shortest_distances_of_other_pairs_Å": {"Co–Co": 2.95, "K–K": 2.95, "Co–Pt": 2.96, "K–Pt": 3.46, "K–Co": 3.46}, "lowest_mixture_of_other_formulas": [{"formula": "Co3O4", "space_group": "Fd-3m", "share_of_atoms": 0.318, "formation_energy_eV_per_atom": -1.309, "structure_is_from": "the Materials Project"}, {"formula": "K3Pt2O6", "space_group": "R-3", "share_of_atoms": 0.3, "formation_energy_eV_per_atom": -1.232, "structure_is_by_analogy": true}, {"formula": "K2PtO3", "space_group": "P6_3/mcm", "share_of_atoms": 0.218, "formation_energy_eV_per_atom": -1.307, "structure_is_by_analogy": true}, {"formula": "K3Co5O10", "space_group": "P1", "share_of_atoms": 0.164, "formation_energy_eV_per_atom": -1.373, "structure_is_from": "our own calculations"}], "energy_above_that_mixture_meV_per_atom": -26}, "structure": {"cell": {"a": 5.124, "b": 8.883, "c": 6.254, "beta": 105.63}, "sites": [["K", "4g", 0, 0.1662, 0], ["Co", "4h", 0, 0.3338, 0.5], ["Pt", "2c", 0, 0, 0.5], ["O", "4i", 0.2922, 0, 0.3371], ["O", "8j", 0.2257, 0.1724, 0.6619]], "relaxed_in": "r²SCAN+U (U = 2.3 eV on Co)", "before_relaxation": {"source": "a guess, made by putting other elements into another crystal's structure, and relaxing or resizing it with learned potentials", "space_group": "C2/m", "cell": {"a": 5.124, "b": 8.896, "c": 6.27, "beta": 105.52}, "sites": [["K", "4g", 0, 0.1668, 0], ["Co", "4h", 0, 0.3337, 0.5], ["Pt", "2c", 0, 0, 0.5], ["O", "4i", 0.2935, 0, 0.3374], ["O", "8j", 0.2255, 0.173, 0.6611]]}}, "notes_on_the_results": {"notes": ["Through its 6 O, Co shares edges with 3 Co and 3 Pt. Through its 6 O, Pt shares edges with 6 Co. That count leaves out K.", "The relaxed crystal is itself among the listed phases, one built by analogy with a form of K₂Tl₂PtO₆.", "This is the lowest state found from six collinear starts. With the two compared states relaxed and with the full k-points, this state lies 472 meV per Co below parallel spins.", "Occupations of the d shells' natural orbitals, out of 1 for each spin, with U = 2.3 eV on Co: Co, 0.99 × 3, 0.33 × 2 in both spins.", "A run that starts from free atoms' orbitals, with high parallel spins, ends instead in another insulating state with moments of 3.0 μB. That lies 163 meV per atom above the lowest state that a search of the orbitals finds, with both on a starting guess that a learned potential had relaxed and DFT hadn't.", "The band gap is indirect, from a point near k = (0.15, 0.5, 0.4) to a point near k = (0.25, 0.83, 0.19). The least direct gap lies at a point near k = (0.24, 0.72, 0.25). Here k is in the reciprocal axes of the conventional cell."]}, "run_times": {"relaxation_and_ground_state": ["The learned potential PET-OMat, first guess at the structure, which DFT may not use (11 atoms): 9 s on 4 vCPUs (Intel Xeon).", "r²SCAN+U single point, 6 runs (11 atoms): from 8 s (48 k-points) to 40 s (80 k-points, spin-polarised) on 4 vCPUs (Intel Xeon), summing to 2.6 min.", "r²SCAN+U single point, 9 runs (spin-polarised): from 11 s (11 atoms, 240 k-points) to 48 s (22 atoms, 96 k-points, light settings) on 16 vCPUs, summing to 3.6 min.", "r²SCAN+U search for the lowest filling of the orbitals, 2 runs (11 atoms, spin-polarised, light settings): 6.1 min (18 k-points) and 9.0 min (3×3×3 k-mesh) on 4 vCPUs (Intel Xeon).", "r²SCAN+U relaxation (11 atoms, 80 k-points, 5 steps): 21 s on 4 vCPUs (Intel Xeon).", "r²SCAN+U relaxation, 2 runs (spin-polarised, 6 steps): 12 s (22 atoms, 30 k-points) and 14 s (11 atoms, 80 k-points) on 16 vCPUs.", "r²SCAN+U single point with band energies, 2 runs (11 atoms, 320 k-points): 12 s (bands at 56 k-points) and 20 s (bands at 116 k-points) on 16 vCPUs (Intel Xeon).", "r²SCAN+U+SOC single point with band energies (11 atoms, 48 k-points, bands at 15 k-points): 9 s on 16 vCPUs (Intel Xeon).", "Together these used 2.5 vCPU-hours."]}}